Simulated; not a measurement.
{"formula": "Tl4Pu3TiS8", "space_group": "R-3m", "property": "orbital make-up of the electronic states", "method": {"name": "r²SCAN+rVV10, with Löwdin's projections of the states", "program": "our DFT code", "known_error": "In our tests on 61 crystals, our DFT code and VASP agreed within 0.05 eV on a centre and 1 point on a share nine times in ten, but another choice of orbitals often changes a share by 10 to 60% of itself, and typically moves a centre by 0.1 eV, or by 0.3 for an early metal's d and 0.7 for a metal's p."}, "notes": ["Our DFT code projects the states on free atoms' orbitals, made orthogonal by Löwdin's method, and our own script averages over energy, so counts and shares are approximate.", "A shell's centre is the mean energy of the middle 80% of its filled states, over all its element's atoms, and its marks are the means around their 10% and 90% points. Its count includes its share of the bonds, so a formally empty shell has one too.", "Energies are from the valence-band top, and states are counted down to −12 eV, or −17 for Tl 6s, Tl 6p, Pu 6d, Ti 3d and S 3p. A shell may have gaps between its marks, so its centre is a mean and needn't be a level. Weight in a distant band can pull a mark far out, and the centre too.", "In reality the 5f states of Pu are much changed by spin–orbit coupling and by correlation, which are left out, so their figures are only a rough guide.", "The shares of the highest filled and the lowest empty state are means over any states that are degenerate with them. Those within 0.3 eV can differ, since a flatter band nearby can outweigh that state.", "The rest of the states lies in shells that aren't named, such as most elements' outer s, or in no orbital, as between the atoms. Most metals' empty p shells aren't projected on, so their neighbours' counts and shares take in part of that weight.", "The d shell of Pu is wide enough to take in part of the neighbours' states, so its weight in the filled states can be too high.", "These states are calculated without spin–orbit coupling, which would split Tl 6p.", "The remaining notes are on the crystal's structure and ground state.", "A partly filled 5f shell has several states in r²SCAN, and a calculation can end in one that is up to 0.1 eV per atom above the lowest, with another gap and another ranking of the magnetic orders.", "r²SCAN puts the filled 5f levels of plutonium too high and the empty ones too low, so the real gap may be much wider than r²SCAN's.", "r²SCAN+rVV10 can choose the wrong magnetic order, or give one to a crystal that really has none."], "caution": "The crystal's structure or ground state is in some doubt; see the notes after the results.", "structure": {"cell": {"a": 7.956, "c": 22.231}, "sites": [["Tl", "3a", 0, 0, 0], ["Tl", "9e", 0.5, 0, 0], ["Pu", "9d", 0.5, 0, 0.5], ["Ti", "3b", 0, 0, 0.5], ["S", "6c", 0, 0, 0.2357], ["S", "18h", 0.1549, 0.8451, 0.5646]], "relaxed_in": "r²SCAN+rVV10", "starting_structure": "a calculated one from the Alexandria database"}, "values": {"filled_shells": {"Tl 6s": {"electrons_per_atom": 1.9, "centre_eV": -5.27, "lower_mark_eV": -7.0, "upper_mark_eV": -2.0}, "Tl 6p": {"electrons_per_atom": 0.9, "centre_eV": null, "lower_mark_eV": null, "upper_mark_eV": -2.4}, "Pu 6d": {"electrons_per_atom": 2.1, "centre_eV": null, "lower_mark_eV": null, "upper_mark_eV": -2.2}, "Pu 5f": {"electrons_per_atom": 5.3, "centre_eV": -0.9, "lower_mark_eV": -2.4, "upper_mark_eV": -0.2}, "Ti 3d": {"electrons_per_atom": 2.6, "centre_eV": -2.44, "lower_mark_eV": -6.1, "upper_mark_eV": 0.0}, "S 3p": {"electrons_per_atom": 4.5, "centre_eV": -3.33, "lower_mark_eV": -5.0, "upper_mark_eV": -2.1}}, "shares_within_0.3_eV_of_the_valence_band_top_percent": {"Pu 5f": 70, "Ti 3d": 21, "S 3p": 5, "Pu 6d": 1, "Tl 6p": 1, "the rest": 1}, "shares_within_0.3_eV_of_the_conduction_band_bottom_percent": {"Pu 5f": 62, "Ti 3d": 22, "S 3p": 5, "Tl 6p": 5, "Pu 6d": 4, "the rest": 2}, "shares_of_the_highest_filled_state_percent": {"Ti 3d": 60, "Pu 5f": 25, "S 3p": 10, "Tl 6p": 1, "Tl 6s": 1, "Pu 6d": 1, "the rest": 2}, "shares_of_the_lowest_empty_state_percent": {"Pu 5f": 61, "Ti 3d": 23, "Tl 6p": 8, "S 3p": 4, "Pu 6d": 1, "Tl 6s": 1, "the rest": 2}, "other_spins_edge_below_the_valence_band_top_eV": 0.97, "other_spins_edge_above_the_conduction_band_bottom_eV": 0.37, "top_and_bottom_have_opposite_spins": false}, "ground_state": {"method": "r²SCAN+rVV10", "program": "our DFT code", "energy_above_hull_meV_per_atom": 38, "magnetic_order": "ferromagnetic", "kind_of_order_is_decided_in_this_method": false}, "notes_on_the_results": {"notes": ["Part of Tl 6p lies far down, among the s bands, which pull its lower mark down to −13.1 eV, and can pull its centre too, which comes out at −5.36 eV, so neither is given as a value.", "Part of Pu 6d lies far down, among the s bands, which pull its lower mark down to −13.2 eV, and can pull its centre too, which comes out at −5.60 eV, so neither is given as a value.", "The remaining notes are on the crystal's structure and ground state.", "The ground state's moments on plutonium are the spins alone, without the orbital moments that spin–orbit coupling brings. The real moments on plutonium, and their order, may be quite different, or they may vanish.", "The magnetic order is undecided, since the lowest states are too close to rank with confidence."]}, "run_times": {"this_property": ["Our DFT code, r²SCAN+rVV10 single point with density of states (16 atoms, 5×5×5 k-mesh, 9×9×9 k-mesh for the density of states, spin-polarised): 2.3 min on 16 vCPUs (Intel Xeon)."]}}